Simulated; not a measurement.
{"formula": "AlTiN2", "space_group": "P4/mmm", "property": "surface energy and work function", "of": {"face": "(1 0 0)", "termination": "half a plane of AlN, with TiN at 1.46 Å beneath it as cut"}, "method": {"name": "r²SCAN on a slab", "program": "dft", "known_error": "In our r²SCAN tests, work functions were 0.2 eV too low on average and up to 0.7 (37 faces of 16 crystals), and five elements' mean surface energies within 21% of measurement; compounds' are untested."}, "notes": ["The surface stress is rough: in our test on one face of a metal, it went from 0.8 to 1.9 N/m with the mesh and the thickness.", "The cut leaves half of one plane on each side, and a face that ends in a whole plane can have very different values.", "The slab is bare and stoichiometric. A learned potential (PET-OMat) chose its cut and starting positions, from which r²SCAN relaxed it. A reconstruction may have been missed, and no other thickness was tried."], "caution": "The crystal's structure or ground state is in some doubt; see the notes after the results.", "values": {"surface_energy_J_per_m2": 1.96, "work_function_eV": 4.51, "tensile_surface_stress_averaged_over_directions_N_per_m": 0.6, "outer_atoms_move_out_from_slab_middle_A": {"Al": -0.29, "N": -0.07}}, "structure": {"cell": {"a": 2.927, "c": 4.204}, "sites": [["Al", "1a", 0, 0, 0], ["Ti", "1d", 0.5, 0.5, 0.5], ["N", "1b", 0, 0, 0.5], ["N", "1c", 0.5, 0.5, 0]], "relaxed_in": "r²SCAN", "starting_structure": "an ordered model of a disordered alloy, made by putting other elements into a structure from the Materials Project or the Crystallography Open Database and relaxing it with the learned potential PET-OMat", "slab": {"atoms": 40, "thickness_A": 14.6, "surface_cell": {"a": 5.12, "b": 5.12, "gamma": 69.7}}}, "ground_state": {"method": "r²SCAN", "program": "dft", "energy_above_hull_meV_per_atom": 267, "magnetic_order": "none"}, "notes_on_the_results": {"notes": ["The cut breaks 32.5 Al–Ti (2.95 Å), 24.4 Al–N (2.07 to 2.10 Å), 16.3 Ti–N (2.07 Å) and 8.1 Ti–Ti (2.93 Å) bonds per nm², for the two new faces together.", "Another cut of this face gives 2.48 J/m².", "The remaining notes are on the crystal's structure and ground state.", "Another structure of this formula, one from the Materials Project in space group R-3m, lies 50 meV per atom below the crystal."]}, "run_times": {"this_property": ["The learned potential PET-OMat, first guess at the structure, which DFT may not use (4 atoms): 9 s on 4 vCPUs (AMD EPYC).", "The learned potential PET-OMat, screening and relaxations of candidate slabs, 3 runs (at most 112 atoms): from 20 s (1 face) to 95 s (12 faces) on 16 vCPUs (Intel Xeon), summing to 2.7 min.", "r²SCAN relaxation in a fixed cell, 4 runs (cell with vacuum): from 7 s (16 atoms, 169 k-points, 6 steps) to 44 s (40 atoms, 64 k-points, 5 steps) on 16 vCPUs (AMD EPYC), summing to 89 s.", "r²SCAN single point, 2 runs: 28 s (4 atoms, 5,824 k-points) and 39 s (16 atoms, 361 k-points, cell with vacuum) on 4 vCPUs (Intel Xeon).", "r²SCAN single point, 6 runs: from 4 s (4 atoms, 5,776 k-points) to 47 s (40 atoms, 121 k-points, cell with vacuum) on 16 vCPUs (AMD EPYC), summing to 2.0 min.", "Together these used 1.7 vCPU-hours.", "These runs were for 4 cuts of its faces together."]}}